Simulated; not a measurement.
{"formula": "C14H10ClNO2", "space_group": "P-1", "property": "band gap", "method": {"name": "HSE06, without phonons or spin–orbit coupling, but for the values that name the coupling", "program": "dft", "known_error": "In our tests on crystals of molecules or rare-gas atoms, HSE06's gap was 2 to 4.6 eV narrower than our G₀W₀'s and 3.8 narrower than one measured band gap, though 0.3 above one edge of absorption."}, "structure": {"cell": {"a": 5.725, "b": 8.587, "c": 12.289, "alpha": 76.83, "beta": 84.52, "gamma": 73.78}, "sites": [["C", "2i", 0.0147, 0.3574, 0.1638], ["C", "2i", 0.038, 0.0533, 0.6548], ["C", "2i", 0.0543, 0.1586, 0.5518], ["C", "2i", 0.0979, 0.3038, 0.8472], ["C", "2i", 0.1016, 0.5898, 0.2116], ["C", "2i", 0.1595, 0.4193, 0.2179], ["C", "2i", 0.154, 0.7295, 0.4965], ["C", "2i", 0.1795, 0.7838, 0.9117], ["C", "2i", 0.1874, 0.5322, 0.892], ["C", "2i", 0.1863, 0.9429, 0.2897], ["C", "2i", 0.2074, 0.0459, 0.1741], ["C", "2i", 0.2503, 0.3635, 0.8999], ["C", "2i", 0.3793, 0.7256, 0.4417], ["C", "2i", 0.3952, 0.8326, 0.3394], ["H", "2i", 0.1353, 0.1714, 0.853], ["H", "2i", 0.1413, 0.6469, 0.5769], ["H", "2i", 0.2019, 0.9675, 0.6921], ["H", "2i", 0.2299, 0.152, 0.5089], ["H", "2i", 0.1934, 0.9771, 0.1111], ["H", "2i", 0.2146, 0.6381, 0.2539], ["H", "2i", 0.3837, 0.0738, 0.1593], ["H", "2i", 0.4076, 0.2823, 0.9452], ["H", "2i", 0.4286, 0.1714, 0.7027], ["H", "2i", 0.4565, 0.36, 0.5211], ["O", "2i", 0.2438, 0.8915, 0.9396], ["O", "2i", 0.3048, 0.6197, 0.9378], ["N", "2i", 0.0174, 0.2013, 0.149], ["Cl", "2i", 0.4044, 0.291, 0.2956]], "relaxed_in": "r²SCAN+rVV10", "starting_structure": "a measured one from the Crystallography Open Database"}, "values": {"band_gap_eV": 4.71, "gap_type": "direct", "valence_top_at": "Γ", "conduction_bottom_at": "Γ", "least_direct_gap_eV": 4.71, "band_gap_with_spin_orbit_eV": 4.71}, "ground_state": {"method": "r²SCAN+rVV10", "program": "dft", "energy_above_hull_meV_per_atom": 255, "band_gap_eV": 3.93, "magnetic_order": "none"}, "notes_on_the_results": {"notes": ["Spin–orbit coupling doesn't change the gap in r²SCAN on this structure, and so is taken not to change HSE06's."]}, "run_times": {"this_property": ["HSE06 single point with band energies (56 atoms, 16 k-points, bands at 7 k-points): 45 s on 32 vCPUs (Intel Xeon).", "r²SCAN single point, 2 runs (56 atoms): 15 s (24 k-points) and 47 s (96 k-points) on 16 vCPUs (Intel Xeon).", "r²SCAN single point with band energies, 2 runs (56 atoms, 24 k-points): 19 s (bands at 37 k-points) and 31 s (bands at 109 k-points) on 16 vCPUs (Intel Xeon).", "r²SCAN+SOC single point with band energies (56 atoms, 24 k-points, with a search for the band edges over many further k-points): 30 s on 16 vCPUs (Intel Xeon).", "Together these used 62 vCPU-minutes.", "Of these, the runs added for a study of the band edges with spin–orbit coupling (methods run: r²SCAN, r²SCAN+SOC) used 38 vCPU-minutes.", "A calculation may also rest on runs that weren't added for it."]}}